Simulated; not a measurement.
{"formula": "Rb2SbBrCl6", "space_group": "P-1", "property": "relaxed structure and formation energy", "method": {"name": "r²SCAN+rVV10", "program": "dft"}, "notes": ["The values with spin–orbit coupling rest on a further run, with no atom moved. All the others leave it out.", "The hull is built from a list of measured and predicted phases of these elements, in the same method. Most of those were relaxed by a learned potential and then loosely by DFT, which in a few left the potential's cell as it was.", "A label such as Rb1 counts that element's sites, in the structure's order.", "The formation energy is relative to bcc Rb, rhombohedral Sb, solid Br₂ and Cl₂ molecules.", "Our list of phases has no other structure of this formula, so none was compared."], "caution": "Some of these results are doubtful; see the notes after them.", "structure": {"cell": {"a": 6.901, "b": 6.998, "c": 7.091, "alpha": 98.59, "beta": 86.23, "gamma": 92.48}, "sites": [["Rb", "1a", 0, 0, 0], ["Rb", "1f", 0.5, 0, 0.5], ["Sb", "1e", 0.5, 0.5, 0], ["Br", "1b", 0, 0, 0.5], ["Cl", "2i", 0.2543, 0.6761, 0.1994], ["Cl", "2i", 0.2687, 0.3898, 0.7663], ["Cl", "2i", 0.4149, 0.2168, 0.1515]], "relaxed_in": "r²SCAN+rVV10", "before_relaxation": {"source": "a calculated one from the Alexandria database", "space_group": "P-1", "cell": {"a": 7.108, "b": 7.24, "c": 7.511, "alpha": 100.64, "beta": 90.8, "gamma": 96.17}, "sites": [["Rb", "1a", 0, 0, 0], ["Rb", "1f", 0.5, 0, 0.5], ["Sb", "1e", 0.5, 0.5, 0], ["Br", "1b", 0, 0, 0.5], ["Cl", "2i", 0.2527, 0.6616, 0.1663], ["Cl", "2i", 0.2674, 0.3306, 0.7717], ["Cl", "2i", 0.44, 0.2397, 0.1693]]}}, "values": {"formation_energy_eV_per_atom": -1.433, "energy_above_hull_meV_per_atom": 62, "cohesive_energy_eV_per_atom": 2.81, "band_gap_eV": 0.94, "gap_is_direct": false, "least_direct_gap_eV": 1.11, "density_g_per_cm3": 2.88, "volume_Å3_per_atom": 33.77, "magnetic_order": "none", "formation_energy_with_spin_orbit_eV_per_atom": -1.43, "band_gap_with_spin_orbit_eV": 0.91, "least_direct_gap_with_spin_orbit_eV": 1.03, "dimensions_of_bonding": 3, "is_polar": false, "nearest_neighbours_Å": {"Sb–Cl": 2.4, "Rb–Cl": 3.18, "Br–Cl": 3.34}, "neighbours": {"Rb1": "6 Cl (2 at 3.35, 2 at 3.44 and 2 at 3.76 Å) and 2 Br at 3.55 Å [2 more Cl at 4.39 Å]", "Rb2": "6 Cl (2 at 3.18, 2 at 3.35 and 2 at 3.46 Å) and 2 Br at 3.45 Å [distorted RbCl₆Br₂ hexagonal bipyramid]", "Sb": "6 Cl (4 at 2.40 and 2 at 2.42 Å) [SbCl₆ octahedron]", "Br": "2 Cl at 3.34 Å and 4 Rb (2 at 3.45 and 2 at 3.55 Å)", "Cl1 and Cl2": "1 Sb at 2.40 Å and 2 Rb at 3.35 to 3.76 Å", "Cl3": "1 Sb at 2.42 Å and 2 Rb at 3.18 and 3.35 Å"}, "lowest_mixture_of_other_formulas": [{"formula": "Rb2SbCl6", "space_group": "Fm-3m", "share_of_atoms": 0.6, "formation_energy_eV_per_atom": -1.649, "structure_is_from": "the Materials Project"}, {"formula": "RbSbCl6", "space_group": "C2/c", "share_of_atoms": 0.267, "formation_energy_eV_per_atom": -1.365, "structure_is_from": "the Materials Project"}, {"formula": "RbBr3", "space_group": "Pnma", "share_of_atoms": 0.133, "formation_energy_eV_per_atom": -1.063, "structure_is_by_analogy": true}], "energy_above_that_mixture_meV_per_atom": 62}, "notes_on_the_results": {"notes": ["DFT reaches this structure both by itself and after a learned potential has taken the relaxation's first steps. No distortion of lower symmetry was looked for, except any that an order of spins or orbitals brings, so the crystal may be unstable against one.", "The crystal's relaxation moved far from the starting structure.", "No moments survive from a start with parallel spins.", "The band gap is indirect, from the zone-boundary point k = (0.5, 0, 0) to Γ. The least direct gap lies at Γ. Here k is in the reciprocal axes of the conventional cell.", "At its size, the gap in r²SCAN+rVV10 is typically 20 to 40% too narrow, by our tests, and can be under half the real one."], "on_the_method": {"known_error": "On compounds with a large volume per atom in our tests, it missed measured formation enthalpies by 0.06 eV per atom and volumes by 1.7% on average. Its competing phases and elements may have used any of our builds. Put on one zero, their energies agreed within 0.13 meV per atom in nine of ten, but about one magnetic run in fifty ended in another state."}}, "run_times": {"relaxation_and_ground_state": ["The learned potential PET-MAD, first guess at the structure, which DFT may not use (10 atoms): 10 s on 4 vCPUs (Intel Xeon).", "r²SCAN+rVV10 single point, 3 runs (10 atoms): from 8 s (36 k-points, spin-polarised) to 16 s (128 k-points) on 16 vCPUs (Intel Xeon), summing to 32 s.", "r²SCAN+rVV10 single point (10 atoms, 36 k-points): 9 s on 4 vCPUs (Intel Xeon).", "r²SCAN+rVV10 relaxation, 3 runs (10 atoms): from 7 s (36 k-points, 2 steps) to 24 s (48 k-points, 9 steps) on 16 vCPUs (Intel Xeon), summing to 50 s.", "r²SCAN+rVV10 single point with band energies, 2 runs (10 atoms, 80 k-points): 16 s (bands at 59 k-points) and 18 s (bands at 214 k-points) on 16 vCPUs (Intel Xeon).", "r²SCAN+rVV10+SOC single point with band energies (10 atoms, 36 k-points, bands at 13 k-points): 12 s on 16 vCPUs (Intel Xeon).", "Together these used 35 vCPU-minutes."]}}